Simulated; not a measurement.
{"formula": "BiCu3O2(SeO3)2Cl", "space_group": "Pmn2_1", "property": "the electronic and static permittivities, Born charges and optical vibrations at Γ", "method": {"name": "the dielectric response, starting from the crystal as relaxed in BLYP", "program": "our DFT code", "run_in": "BLYP", "as_run": ["Our DFT code calculated the response to a field and the vibrations at Γ by perturbation theory in BLYP, for the relaxed crystal, in its magnetic order."], "by_quantity": ["birefringence: BLYP, of the electrons alone, at long wavelengths; in size", "refractive index: BLYP, of the electrons alone, at long wavelengths"], "in_general": "Perturbation theory gives the electronic permittivity and, except in most magnets, the Born charges. Where it can't take the ground state's functional, another stands in. Harmonic vibrations give the ions' part. Against measurements, r²SCAN's electronic permittivity was typically 5% off (HSE06's 2%), at worst 31% high or 66% low, and the top frequency 3%. Across 120 crystals, r²SCAN's static permittivity was typically 4% off below 20, and 21% above. Our DFT code gives the electrons' response and force constants. A repeat uses VASP. Our own scripts take slopes where runs give only forces or Berry phases, impose symmetry and sum rules, find the modes, and apply Gonze and Lee's formulas."}, "notes": ["Our DFT code calculated the response to a field and the vibrations at Γ by perturbation theory in BLYP, for the relaxed crystal, in its magnetic order."], "caution": "Some of these results are doubtful; see the notes after them.", "structure": {"cell": {"a": 6.525, "b": 7.541, "c": 9.933}, "sites": [["Bi", "2a", 0, 0.2379, 0], ["Cu", "2a", 0, 0.7958, 0.0016], ["Cu", "4b", 0.2422, 0.0094, 0.2587], ["Se", "2a", 0, 0.618, 0.6947], ["Se", "2a", 0, 0.6215, 0.3062], ["Cl", "2a", 0, 0.163, 0.4646], ["O", "2a", 0, 0.5958, 0.8666], ["O", "2a", 0, 0.5971, 0.134], ["O", "2a", 0, 0.9885, 0.867], ["O", "2a", 0, 0.9915, 0.137], ["O", "4b", 0.2086, 0.7598, 0.6646], ["O", "4b", 0.2109, 0.7627, 0.3335]], "relaxed_in": "BLYP", "starting_structure": "a measured one from the Crystallography Open Database"}, "values": {"electronic_permittivity": 6.52, "static_permittivity": null, "refractive_index": 2.553, "birefringence": 0.568, "lowest_optical_vibration_at_Γ_in_cm⁻¹": 15, "highest_vibration_at_Γ_without_the_longitudinal_shift_in_cm⁻¹": 751, "highest_vibration_at_Γ_with_the_longitudinal_shift_in_cm⁻¹": 751}, "notes_on_the_results": {"notes": ["Electronic permittivity ε∞, with the ions held: 6.95 along a, 4.88 along b and 7.71 along c, with a mean of 6.52. Well below the gap and above the vibrations, the mean gives a refractive index of 2.553, and the birefringence is 0.568. Light that passes straight through the layers has indices of 2.637 and 2.778, which differ by 0.141. In BLYP, whose gaps are usually too narrow, the least direct gap is only 0.58 eV, and spin–orbit coupling is left out, so the index and the figures that follow from it may be far off.", "Born charges in e, as means over directions, with their range over an element's sites: Bi +4.68, Cu +1.63 to +1.67, Se +2.69 to +2.77, Cl −1.53, O −1.81 to −1.50.", "The static permittivity is too unsure to count as a result. A polar vibration, at 15 cm⁻¹, is too near zero to tell whether the crystal would distort, since for such a vibration a real frequency under 21 cm⁻¹ can't be told from an imaginary one. As calculated, the static permittivity would be 129 along a, 9.67 along b and 20.4 along c, with a mean of 53.0. The polar vibrations' mean frequency, weighted by what each adds and taken over inverse squares, is only roughly 17 cm⁻¹.", "Optical vibrations at Γ, without the longitudinal shift, run from 15 to 751 cm⁻¹, and number 87. The lowest one's kinetic energy is 73% Cl and 26% Cu, and the highest one's 88% O and 11% Se. With the field that a long polar wave brings, the highest frequency in any direction is 751 cm⁻¹."], "on_the_method": {"caveats": ["In BLYP, whose gaps are usually too narrow, the least direct gap is only 0.58 eV, and spin–orbit coupling is left out, so the index and the figures that follow from it may be far off.", "The static permittivity is too unsure to count as a result. A polar vibration, at 15 cm⁻¹, is too near zero to tell whether the crystal would distort, since for such a vibration a real frequency under 21 cm⁻¹ can't be told from an imaginary one."]}}, "run_times": {"this_calculation": ["Our DFT code, BLYP DFPT Γ-point phonons, permittivity and Born charges with their ground state (30 atoms, 80 k-points, 320-point k-mesh for the field's response in a reduced basis, spin-polarised): 2.1 h on 32 vCPUs (AMD EPYC)."]}}